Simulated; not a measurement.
{"formula": "Cr2Ni9Ge", "space_group": "P4/mmm", "property": "relaxed structure and formation energy", "method": {"name": "r²SCAN", "program": "dft", "known_error": "On magnetic metals in our tests, it missed measured formation enthalpies by 0.08 eV per atom and volumes by 2% on average. Its competing phases and elements may have used any of our builds. Put on one zero, their energies agreed within 0.13 meV per atom in nine of ten, but about one magnetic run in fifty ended in another state."}, "notes": ["A learned potential took the relaxation's first steps, and DFT finished it. No distortion of lower symmetry was looked for, except any that an order of spins or orbitals brings, so the crystal may be unstable against one.", "The hull is built from a list of measured and predicted phases of these elements, in the same method. Most of those were relaxed by a learned potential and then loosely by DFT, which in a few left the potential's cell as it was.", "In our tests the cohesive energies of 22 transition metals missed by 0.4 eV per atom on average, and a compound carries its elements' errors in proportion.", "The states at the Fermi level are averaged over about 0.1 eV.", "A label such as Ni1 counts that element's sites, in the structure's order.", "Our list of phases has no other structure of this formula, so none was compared.", "r²SCAN puts the magnetic metals Cr, Fe and Co too low in energy beside many of their compounds, so one that has been made can seem unstable, most of all where that element is among its competing phases. In our tests, the formation energies of CoSb, Co₂P, Zr₂Co, HfCo₂, FeGe, FeSi and Cr₃Si lay about 0.1 to 0.2 eV per atom above measured ones, but those of Pt's alloys with Cr or Fe (CrPt₃, FePt, FePt₃ and Fe₃Pt) lay about as far below.", "r²SCAN can give a metal moments that are too large, or that the real one lacks, and can choose the wrong order."], "values": {"formation_energy_eV_per_atom": -0.06, "energy_above_hull_meV_per_atom": 22, "cohesive_energy_eV_per_atom": 4.45, "band_gap_eV": 0.0, "states_at_fermi_level_per_eV_per_atom": 1.02, "unenhanced_sommerfeld_coefficient_mJ_per_K2_per_mol_of_atoms": 2.41, "density_g_per_cm3": 8.88, "volume_Å3_per_atom": 10.99, "magnetic_order": "ferromagnetic", "kind_of_order_is_decided_in_this_method": true, "net_moment_μB_per_formula_unit": 5.41, "dimensions_of_bonding": 3, "is_polar": false, "nearest_neighbours_Å": {"Cr–Ni": 2.49, "Ni–Ge": 2.49, "Ni–Ni": 2.49}, "neighbours": {"Cr": "12 Ni (4 at 2.49 and 8 at 2.50 Å) [cuboctahedron]", "Ni1": "8 Ni at 2.49 Å and 4 Ge at 2.50 Å [cuboctahedron]", "Ni2": "4 Cr at 2.49 Å and 8 Ni at 2.50 Å [cuboctahedron]", "Ni3": "8 Ni (4 at 2.49 and 4 at 2.50 Å) and 4 Cr at 2.50 Å [cuboctahedron]", "Ni4": "8 Ni (4 at 2.49 and 4 at 2.50 Å), 2 Ge at 2.49 Å and 2 Cr at 2.50 Å [cuboctahedron]", "Ge": "12 Ni (8 at 2.49 and 4 at 2.50 Å) [cuboctahedron]"}, "shortest_distances_of_other_pairs_Å": {"Cr–Cr": 3.51, "Ge–Ge": 3.53, "Cr–Ge": 3.53}, "lowest_mixture_of_other_formulas": [{"formula": "Ni", "share_of_atoms": 0.5}, {"formula": "Ni3Ge", "space_group": "Pm-3m", "share_of_atoms": 0.333, "formation_energy_eV_per_atom": -0.244, "structure_is_from": "the Materials Project"}, {"formula": "Cr", "share_of_atoms": 0.167}], "energy_above_that_mixture_meV_per_atom": 22}, "structure": {"cell": {"a": 3.53, "c": 10.583}, "sites": [["Cr", "2g", 0, 0, 0.334], ["Ni", "1c", 0.5, 0.5, 0], ["Ni", "2e", 0, 0.5, 0.5], ["Ni", "2h", 0.5, 0.5, 0.3323], ["Ni", "4i", 0, 0.5, 0.1662], ["Ge", "1a", 0, 0, 0]], "relaxed_in": "r²SCAN", "before_relaxation": {"source": "a calculated one from the Alexandria database", "space_group": "P4/mmm", "cell": {"a": 3.558, "c": 10.674}, "sites": [["Cr", "2g", 0, 0, 0.3345], ["Ni", "1c", 0.5, 0.5, 0], ["Ni", "2e", 0, 0.5, 0.5], ["Ni", "2h", 0.5, 0.5, 0.3336], ["Ni", "4i", 0, 0.5, 0.169], ["Ge", "1a", 0, 0, 0]]}}, "notes_on_the_results": {"notes": ["The formation energy is relative to antiferromagnetic bcc Cr, ferromagnetic fcc Ni and diamond Ge.", "The relaxed crystal is itself among the listed phases, one from Alexandria."]}, "run_times": {"relaxation_and_ground_state": ["The learned potential PET-OMat, first guess at the structure, which DFT may not use (12 atoms): 8 s on 4 vCPUs (Intel Xeon).", "r²SCAN single point, 6 runs (12 atoms): from 11 s (324 k-points, light settings) to 29 s (400 k-points, spin-polarised, light settings) on 4 vCPUs (AMD EPYC), summing to 2.2 min.", "r²SCAN single point, 14 runs (spin-polarised): from 13 s (24 atoms, 162 k-points, light settings) to 2.1 min (48 atoms, 96 k-points, light settings) on 16 vCPUs (AMD EPYC), summing to 7.6 min.", "r²SCAN relaxation, 2 runs (spin-polarised, 5 steps): 15 s (12 atoms, 288 k-points) and 96 s (24 atoms, 392 k-points) on 16 vCPUs (AMD EPYC).", "r²SCAN single point with band energies (12 atoms, 784 k-points, bands at 164 k-points, spin-polarised): 31 s on 16 vCPUs (AMD EPYC).", "Together these used 2.8 vCPU-hours."]}}